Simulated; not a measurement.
{"formula": "SnSiP3", "space_group": "Pnma", "property": "plasma frequency and Fermi velocity", "method": {"name": "r²SCAN", "program": "The DFT code and BoltzTraP2 26.3.1", "known_error": "In our tests on 28 metals, its plasma frequencies missed the measured ones by 13% in the median and were mostly too high, most of all in the magnets Fe and FeSn, at 1.7 and 2.6 times the measured."}, "notes": ["BoltzTraP2 interpolated the bands from 240 irreducible k-points. The sums over the Fermi surface are at 300 K, without spin–orbit coupling. The plasma frequency is Drude's, unscreened. All electrons are taken to have one mean free path λ, which isn't calculated. Correlations that make electrons heavier are left out."], "values": {"plasma_frequency_eV": 3.08, "rms_fermi_velocity_1e5_m_per_s": 5.43, "resistivity_times_mean_free_path_1e-16_ohm_m2": 31.6, "lowest_plasma_frequency_eV": 2.64, "highest_plasma_frequency_eV": 3.45, "resistivity_times_mean_free_path_along_best_axis_1e-16_ohm_m2": 24.6, "resistivity_times_mean_free_path_along_worst_axis_1e-16_ohm_m2": 39.3}, "structure": {"cell": {"a": 6.314, "b": 10.292, "c": 6.547}, "sites": [["Sn", "4a", 0, 0, 0], ["Si", "4c", 0.0198, 0.25, 0.416], ["P", "4c", 0.3832, 0.25, 0.4029], ["P", "8d", 0.0881, 0.5707, 0.4115]], "relaxed_in": "r²SCAN", "starting_structure": "a calculated one from the Alexandria database"}, "ground_state": {"method": "r²SCAN", "program": "dft", "energy_above_hull_meV_per_atom": 32, "magnetic_order": "none"}, "notes_on_the_results": {"notes": ["The plasma frequency is 3.45 eV along a, 3.10 along b and 2.64 along c, with a root mean square of 3.08. On their own k-mesh, these sums have 0.26 states per eV and atom at the Fermi level.", "The resistivity times λ is 24.6 × 10⁻¹⁶ Ω m² along a, 34.6 along b and 39.3 along c, with a harmonic mean of 31.6."]}, "run_times": {"this_property": ["r²SCAN single point with band energies, 5 runs (20 atoms, 96 k-points): from 12 s (bands at 45 k-points) to 44 s (bands at 320 k-points) on 16 vCPUs (AMD EPYC), summing to 2.2 min.", "BoltzTraP2, band interpolation and Boltzmann transport, 3 runs (20 atoms, 5 bands): from 3 s (45 irreducible k-points) to 4 s (240 irreducible k-points) on 4 vCPUs (AMD EPYC), summing to 10 s.", "Together these used 36 vCPU-minutes."]}}